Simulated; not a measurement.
{"formula": "KH3Cl4", "space_group": "R-3c", "property": "refractive index and optical absorption", "method": {"name": "r²SCAN by independent particles, moved to HSE06's gap, without excitons, local fields, phonons or spin–orbit coupling", "program": "dft", "known_error": "In our tests on 54 crystals with direct gaps over 1.2 eV, it missed the refractive index measured below the gap by 3% on average, while Abbe numbers were about a quarter too high, and absorption near the edge was often only half the measured."}, "notes": ["The onsets rest on HSE06's gap, which is too narrow in such halides, and leave out excitons, which lower a real edge and so take back part of that error. In our tests on five, that gap lay from 1.5 eV under the measured edge of absorption to 0.3 above it.", "The remaining notes are on the crystal's structure and ground state.", "The gap of a halide in r²SCAN is typically 25 to 35% too narrow, by our tests."], "values": {"refractive_index_at_long_wavelengths": 1.59, "electronic_permittivity": 2.54, "refractive_index_at_589_nm": 1.61, "refractive_index_at_589_nm_by_polarisation": {"across c": 1.65, "along c": 1.52}, "birefringence_at_long_wavelengths": 0.125, "birefringence_at_589_nm": 0.133, "abbe_number": 49, "onset_of_direct_absorption_at_1_per_μm_eV": 7.12, "onset_above_band_gap_eV": 0.05, "onset_of_direct_absorption_at_10_per_μm_eV": 7.73, "direct_absorption_at_589_nm_per_μm": 0, "efficiency_of_an_ideal_solar_cell_0.5_μm_thick_by_direct_absorption_percent": 0.0}, "structure": {"cell": {"a": 9.597, "c": 12.838}, "sites": [["K", "6b", 0, 0, 0], ["H", "18e", 0.2056, 0, 0.25], ["Cl", "6a", 0, 0, 0.25], ["Cl", "18e", 0.3453, 0, 0.25]], "relaxed_in": "r²SCAN", "starting_structure": "a guess, made by putting other elements into another crystal's structure, and relaxing or resizing it with learned potentials"}, "ground_state": {"method": "r²SCAN", "program": "dft", "energy_above_hull_meV_per_atom": 0, "magnetic_order": "none"}, "notes_on_the_results": {"notes": ["Every transition is moved up by 0.68 eV, which makes the least direct gap 7.09 eV, as in HSE06. The band gap in HSE06 is 7.07 eV, and without phonons nothing is absorbed between the two.", "The transition across r²SCAN's least direct gap, at Γ, is allowed: its Kane energy 2|p|²/m is 5.85 eV, as a mean over polarisations (8.0 across c and 1.6 along c). That is summed over the 4 transitions within about 0.03 eV of the lowest. Another strong transition lies only 0.14 eV higher, and isn't counted.", "Some polarisation reaches 1 per μm at 7.11 eV, and at 7.21 eV all of them do, a spread of 0.10 eV. By axis, it is first reached at 7.11 eV across c and 7.21 eV along c.", "Up to 14 eV, the mean ε₂, smoothed by 0.1 eV, has peaks of 5.0 at 8.2 eV, 4.0 at 9.0 eV, 3.1 at 10.5 eV and 3.6 at 12.6 eV.", "The remaining notes are on the crystal's structure and ground state.", "The crystal's relaxation began in space group R3c with 16 atoms in the primitive cell, and ended within 0.03 Å of the higher symmetry of space group R-3c."]}, "run_times": {"this_property": ["HSE06 single point with band energies (16 atoms, 3×3×3 k-mesh, bands at 5 k-points): 29 s on 16 vCPUs (AMD EPYC).", "r²SCAN single point with independent-particle optics (16 atoms, 54 k-points, 110 bands, k·p interpolation between the k-points): 33 s on 4 vCPUs (Intel Xeon).", "r²SCAN single point with independent-particle optics (16 atoms, 54 k-points, 1 k-point for the optics, 42 empty bands): 25 s on 4 vCPUs (Intel Xeon).", "Together these used 12 vCPU-minutes."]}}